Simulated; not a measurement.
{"formula": "Ca6Pd5Zn", "space_group": "Immm", "property": "plasma frequency and Fermi velocity", "method": {"name": "r²SCAN", "program": "The DFT code and BoltzTraP2 26.3.1", "known_error": "In our tests on 28 metals, its plasma frequencies missed the measured ones by 13% in the median and were mostly too high, most of all in the magnets Fe and FeSn, at 1.7 and 2.6 times the measured."}, "notes": ["BoltzTraP2 interpolated the bands from 980 irreducible k-points. The sums over the Fermi surface are at 300 K, without spin–orbit coupling. The plasma frequency is Drude's, unscreened. All electrons are taken to have one mean free path λ, which isn't calculated. Correlations that make electrons heavier are left out."], "structure": {"cell": {"a": 4.974, "b": 7.108, "c": 14.921}, "sites": [["Ca", "4g", 0, 0.2407, 0], ["Ca", "8l", 0, 0.2546, 0.3301], ["Pd", "2b", 0, 0.5, 0.5], ["Pd", "4i", 0, 0, 0.1675], ["Pd", "4j", 0.5, 0, 0.3386], ["Zn", "2c", 0.5, 0.5, 0]], "relaxed_in": "r²SCAN", "starting_structure": "a calculated one from the Alexandria database"}, "values": {"plasma_frequency_eV": 4.75, "rms_fermi_velocity_1e5_m_per_s": 8.21, "resistivity_times_mean_free_path_1e-16_ohm_m2": 19.0, "lowest_plasma_frequency_eV": 4.61, "highest_plasma_frequency_eV": 4.89, "resistivity_times_mean_free_path_along_best_axis_1e-16_ohm_m2": 16.9, "resistivity_times_mean_free_path_along_worst_axis_1e-16_ohm_m2": 20.6}, "ground_state": {"method": "r²SCAN", "program": "dft", "energy_above_hull_meV_per_atom": 73, "magnetic_order": "none"}, "notes_on_the_results": {"notes": ["The plasma frequency is 4.89 eV along b, 4.73 along c and 4.61 along a, with a root mean square of 4.75. On their own k-mesh, these sums have 0.28 states per eV and atom at the Fermi level.", "The resistivity times λ is 16.9 × 10⁻¹⁶ Ω m² along b, 20.0 along c and 20.6 along a, with a harmonic mean of 19.0."]}, "run_times": {"this_property": ["r²SCAN single point with band energies, 7 runs (12 atoms, 200 k-points): from 9 s (bands at 65 k-points) to 52 s (bands at 320 k-points) on 16 vCPUs, summing to 3.4 min.", "BoltzTraP2, band interpolation and Boltzmann transport, 4 runs (12 atoms, 6 bands): from 7 s (65 irreducible k-points) to 8 s (980 irreducible k-points) on 4 vCPUs, summing to 31 s.", "Together these used 57 vCPU-minutes."]}}